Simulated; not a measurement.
{"formula": "NiIr3Ga3", "space_group": "Cmmm", "property": "Bader charges", "method": {"name": "r²SCAN, with Bader's analysis of the density", "program": "our DFT code", "known_error": "In our tests on over 100 crystals, our DFT code's and VASP's mean charges of an element differed by 0.01 e in the median, and by about 0.3 e at most, in perchlorates, where our DFT code's match a calculation with all the electrons."}, "notes": ["Sites are numbered by element in the order of the structure's list, and are given only where an element's atoms differ by 0.05 e or more.", "A Bader charge is not an oxidation state: in a salt it's usually smaller, and in an alloy it also counts how the atoms share the space.", "Our own script averages the atoms' charges, and gives any maximum of the density on a bond between two like atoms of a non-metal or metalloid to those atoms.", "Electrons between the atoms, as in an electride, count as an atom's unless the density has a maximum there.", "The values leave out spin–orbit coupling.", "The remaining notes are on the crystal's structure and ground state.", "r²SCAN can give a metal moments that are too large, or that the real one lacks, and can choose the wrong order."], "structure": {"cell": {"a": 8.345, "b": 8.415, "c": 5.776}, "sites": [["Ni", "4g", 0.2837, 0, 0], ["Ir", "4k", 0, 0, 0.2344], ["Ir", "8m", 0.25, 0.25, 0.2485], ["Ga", "4h", 0.2512, 0, 0.5], ["Ga", "4i", 0, 0.2887, 0], ["Ga", "4j", 0, 0.2465, 0.5]], "relaxed_in": "r²SCAN", "starting_structure": "a calculated one from the Alexandria database"}, "values": {"mean_charges_e": {"Ni": 0.2, "Ir": -0.8, "Ga": 0.74}, "charges_of_unlike_sites_e": {"Ir1": -0.65, "Ir2": -0.88}, "mean_basin_volumes_Å3": {"Ni": 11.7, "Ir": 18.0, "Ga": 11.9}}, "ground_state": {"method": "r²SCAN", "program": "our DFT code", "energy_above_hull_meV_per_atom": 81, "magnetic_order": "ferromagnetic"}, "run_times": {"this_property": ["Our DFT code, r²SCAN single point with Bader charges (14 atoms, 480 k-points, spin-polarised): 97 s on 16 vCPUs (Intel Xeon)."]}}